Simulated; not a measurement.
{"material": "amorphous SiO₂/largely crystalline HfO₂ with an oxide layer of 75% Ta and 25% Sc", "family": "dipole layers between amorphous silica and largely crystalline hafnia", "design": {"dopant": "Sc", "codopant": "Ta", "share": 75}, "added_cations_1e14_per_cm2": {"Sc": 1.81, "Ta": 5.44}, "method": "Learned potentials made this structure. NEP89 quenched the two films, and PET-MAD relaxed them, and then, with every mass set to 25 u, melted the middle of the stack at 5000 K, held it at 3200 K for 4.5 ps, cooled it to 1400 K in 9 ps and then to 100 K, and relaxed it. r²SCAN at 500 eV (PAW, Γ point, dipole correction) then relaxed it for up to 12 steps, towards 0.12 eV/Å. Atoms tagged 0 stayed where the potentials put them, and those tagged 2 moved as one body. The undoped stacks' and crystalline oxides' values were calculated beforehand in the DFT code, with the same PAW files. A threshold shift is the vacuum step of a blank, which is the same stack with a layer of HfO₂, less this stack's.", "check_against_measurements": "This method missed its check: for six elements, differences between mean shifts were 0.32 V off, where 0.25 was allowed and predicting no change gives 0.44. That supports a large change's direction, and not its size. The other quantities are unchecked. Measured with Sc alone, in other stacks: −0.05 V for a whole film of its oxide, with fixed charge taken out (Adachi et al., ECS Transactions 11(4), 157, 2007).", "limits": "There is no silicon channel, gate metal or fixed charge, and the layer was put at the interface by hand. The potentials have no explicit long-range electrostatics. PET-MAD's energies favour large dipoles more than r²SCAN's do, so it probably exaggerates differences between layers. The slab's free faces can set its gap. The melt's height is fixed by an assumed volume for each oxide, which the added thickness mostly repeats.", "note": "This is one small glass. Its step scatters from glass to glass by 0.6 to 1.2 V, depending on the layer, so only the mean of many is a prediction. A state's shares are as the DFT code divides it among the atoms, and another division would give other shares.", "zero_of_the_shifts": "The blank only adds HfO₂ to HfO₂, which should shift nothing, yet its vacuum step lies 0.26 ± 0.05 V from that of the stack with no layer, for an unknown cause. So the zero of these shifts is unsure by about that much, and those from the blank were mostly more negative than the measured ones. This layer's mean shift is negative from the blank and positive from the stack with no layer, so the calculation doesn't show which way it moves a threshold.", "threshold_shift_of_all_cells_V": {"mean": -0.075, "standard_error": 0.071, "cells": 124, "mean_from_the_stack_with_no_layer": 0.193}, "r2SCAN": {"vacuum_step_hafnia_less_silica_eV": -1.866, "slab_gap_eV": 3.727, "highest_filled_state_shares": {"O": 0.94, "Si": 0.01, "Hf": 0.01, "Sc": 0.02, "Ta": 0.02}, "lowest_empty_state_shares": {"O": 0.34, "Si": 0.01, "Hf": 0.09, "Sc": 0.01, "Ta": 0.55}, "threshold_shift_V": 0.438, "largest_force_left_eV_per_angstrom": 0.086, "dopants": {"Sc": {"effective_coordination_number": 4.11, "oxygen_bond_angstrom": 2.05, "share_of_its_oxygens_on_Si": 0.22, "share_of_its_oxygens_on_Hf": 0.67}, "Ta": {"effective_coordination_number": 5.24, "oxygen_bond_angstrom": 1.952, "share_of_its_oxygens_on_Si": 0.43, "share_of_its_oxygens_on_Hf": 0.61}}, "Si_O_Si_bridges": 41, "oxygens_on_one_Si": 15, "O_O_bonds": 0}, "structure_from_the_learned_potentials": {"cell_angstrom": [10.5, 10.5, 30.0], "elements": "O Si Si Si O O O Si O O O Si Si O Si O Si Si Si O Si O O Si O O O Si Si O O O O O Si O O Si O O Si O O O O Si O O Si O O O O Si O Si O O O Si Si O O Si O O O O O O O O O O O O O O O Hf O O O Hf O O O Hf O O Hf O Hf O O O O Hf O O O Hf O O Hf O O Hf Hf Hf O O O Hf O Hf O O O O O Hf Hf Hf Hf O O O Hf Hf O O Hf O O O Hf Hf Hf O Hf O O O O O Sc O O Ta O O O Sc O O O Ta Ta O O Ta O O Ta O O O Ta O", "tags": "00111100000110111001000110100110001110100111110011010100111110001101111012212111111212121221211121122221122121122121221212122111122212221121222111111111111111111111111111", "positions_angstrom": [[3.377, 3.662, 6.107], [4.443, 4.417, 7.091], [7.238, 6.686, 9.221], [5.699, 0.727, 13.998], [3.462, 8.929, 13.044], [2.179, 6.904, 11.98], [4.053, 10.207, 8.556], [3.452, 9.07, 7.553], [10.32, 10.194, 5.921], [0.429, 7.787, 7.204], [9.6, 4.135, 7.419], [2.988, 10.092, 12.008], [5.012, 0.253, 9.745], [0.727, 4.237, 5.463], [3.56, 7.33, 12.714], [4.872, 4.21, 11.054], [1.068, 7.97, 11.405], [1.226, 7.245, 8.552], [0.24, 4.218, 8.537], [10.458, 7.205, 15.012], [5.361, 7.169, 7.036], [0.87, 9.965, 8.376], [9.397, 2.346, 5.43], [7.632, 9.14, 13.167], [0.678, 1.293, 10.254], [4.699, 8.564, 6.649], [8.489, 3.376, 12.276], [9.644, 3.925, 5.832], [10.428, 0.563, 9.051], [10.362, 8.018, 12.461], [9.048, 10.411, 9.51], [4.219, 6.012, 6.968], [7.773, 5.666, 8.063], [6.551, 6.678, 6.043], [1.604, 2.02, 11.371], [2.778, 2.783, 10.567], [10.057, 3.914, 9.992], [0.819, 9.331, 6.876], [4.78, 6.829, 11.764], [2.749, 7.837, 8.391], [1.814, 3.294, 6.31], [8.127, 7.959, 9.679], [2.286, 0.991, 12.429], [6.661, 0.863, 15.327], [6.891, 5.82, 10.539], [9.009, 4.409, 16.003], [6.019, 4.172, 6.698], [0.948, 5.666, 8.649], [7.913, 9.506, 10.156], [6.467, 10.066, 9.688], [9.992, 1.498, 7.797], [5.945, 3.54, 15.422], [1.41, 1.772, 5.9], [4.228, 3.184, 9.996], [2.364, 9.515, 6.425], [7.235, 5.285, 6.553], [1.821, 9.373, 11.16], [5.133, 1.869, 9.695], [0.519, 7.658, 9.94], [9.897, 3.922, 11.633], [5.69, 5.497, 11.573], [4.112, 3.984, 8.616], [5.928, 7.349, 8.563], [10.37, 1.303, 6.216], [7.739, 7.494, 13.063], [0.645, 3.039, 12.172], [1.483, 3.366, 7.908], [8.126, 9.688, 11.741], [4.305, 10.41, 11.148], [6.281, 5.034, 13.01], [0.938, 8.809, 17.573], [8.346, 4.826, 5.437], [5.734, 10.082, 17.344], [3.463, 5.248, 22.753], [10.462, 10.497, 22.75], [8.773, 1.406, 20.808], [6.962, 7.775, 22.562], [1.834, 3.811, 20.67], [4.616, 5.798, 16.743], [3.531, 7.571, 20.438], [5.286, 6.59, 21.026], [0.046, 4.043, 18.826], [0.001, 6.665, 18.926], [10.463, 3.774, 24.138], [1.953, 0.8, 17.029], [8.711, 2.48, 24.51], [9.264, 5.884, 16.918], [1.712, 1.111, 23.032], [5.27, 1.304, 20.94], [5.212, 7.733, 24.518], [3.463, 3.773, 24.135], [2.839, 3.529, 18.34], [5.214, 1.11, 23.032], [1.643, 6.503, 20.946], [7.97, 3.923, 17.355], [8.371, 0.9, 17.041], [3.461, 2.522, 22.549], [7.461, 9.576, 16.233], [4.999, 8.818, 19.882], [1.716, 4.92, 24.569], [3.462, 10.495, 22.746], [8.712, 6.366, 23.049], [1.712, 2.48, 24.503], [5.109, 3.679, 20.09], [1.483, 10.456, 18.853], [8.713, 10.177, 24.566], [10.463, 5.25, 22.757], [6.822, 7.718, 20.36], [10.462, 9.03, 24.145], [0.148, 7.922, 20.515], [7.31, 9.744, 19.918], [5.212, 2.479, 24.504], [10.455, 2.526, 22.551], [8.747, 5.437, 18.911], [5.213, 4.919, 24.568], [1.767, 5.217, 19.158], [10.454, 7.777, 22.563], [8.71, 7.734, 24.524], [8.621, 9.105, 17.775], [6.961, 2.523, 22.55], [6.331, 7.95, 15.677], [8.712, 1.113, 23.035], [6.826, 2.853, 20.523], [5.215, 6.362, 23.046], [6.964, 3.772, 24.137], [8.773, 6.883, 20.839], [10.104, 9.697, 19.823], [3.585, 8.76, 16.386], [5.445, 0.121, 19.225], [3.463, 9.028, 24.141], [6.964, 5.248, 22.754], [1.714, 10.176, 24.563], [10.476, 2.68, 20.371], [5.211, 10.175, 24.564], [1.71, 7.734, 24.516], [8.714, 4.921, 24.57], [4.194, 3.843, 16.667], [3.424, 2.559, 20.278], [6.963, 9.028, 24.144], [3.828, 6.687, 14.171], [1.713, 6.363, 23.046], [6.963, 10.495, 22.75], [3.46, 7.773, 22.561], [1.998, 8.913, 20.133], [7.062, 1.668, 18.862], [10.462, 3.765, 15.984], [3.813, 0.31, 16.425], [2.751, 3.187, 15.679], [8.486, 9.451, 14.498], [7.001, 2.288, 16.734], [1.574, 1.295, 20.74], [6.149, 9.796, 13.355], [4.209, 0.686, 14.539], [1.277, 2.754, 16.932], [10.408, 1.396, 18.693], [8.532, 5.21, 14.578], [5.13, 2.14, 17.31], [0.356, 7.17, 16.905], [9.406, 6.714, 13.509], [8.277, 2.917, 15.197], [7.134, 6.549, 18.843], [7.177, 3.524, 13.706], [9.998, 5.427, 12.25], [8.446, 4.012, 20.326], [8.703, 0.215, 18.927], [3.394, 6.302, 19.038], [1.679, 5.96, 17.073], [3.496, 0.726, 19.082], [4.588, 7.353, 15.781], [6.177, 2.017, 13.102]]}, "structure_after_r2SCAN": {"cell_angstrom": [10.5, 10.5, 30.0], "elements": "O Si Si Si O O O Si O O O Si Si O Si O Si Si Si O Si O O Si O O O Si Si O O O O O Si O O Si O O Si O O O O Si O O Si O O O O Si O Si O O O Si Si O O Si O O O O O O O O O O O O O O O Hf O O O Hf O O O Hf O O Hf O Hf O O O O Hf O O O Hf O O Hf O O Hf Hf Hf O O O Hf O Hf O O O O O Hf Hf Hf Hf O O O Hf Hf O O Hf O O O Hf Hf Hf O Hf O O O O O Sc O O Ta O O O Sc O O O Ta Ta O O Ta O O Ta O O O Ta O", "tags": "00111100000110111001000110100110001110100111110011010100111110001101111012212111111212121221211121122221122121122121221212122111122212221121222111111111111111111111111111", "positions_angstrom": [[3.377, 3.662, 6.107], [4.443, 4.417, 7.091], [7.235, 6.668, 9.216], [5.959, 0.55, 14.011], [3.575, 8.897, 13.034], [2.301, 6.871, 11.966], [4.053, 10.207, 8.556], [3.452, 9.07, 7.553], [10.32, 10.194, 5.921], [0.429, 7.787, 7.204], [9.6, 4.135, 7.419], [3.083, 10.054, 12.003], [5.055, 0.236, 9.72], [0.727, 4.237, 5.463], [3.666, 7.291, 12.739], [4.938, 4.153, 11.05], [1.176, 7.932, 11.412], [1.226, 7.245, 8.552], [0.24, 4.218, 8.537], [10.729, 6.973, 15.029], [5.361, 7.169, 7.036], [0.87, 9.965, 8.376], [9.397, 2.346, 5.43], [7.787, 8.92, 13.099], [0.7, 1.255, 10.271], [4.699, 8.564, 6.649], [8.622, 3.307, 12.257], [9.644, 3.925, 5.832], [10.428, 0.563, 9.051], [10.509, 7.957, 12.518], [9.048, 10.417, 9.496], [4.219, 6.012, 6.968], [7.773, 5.666, 8.063], [6.551, 6.678, 6.043], [1.683, 1.956, 11.36], [2.858, 2.688, 10.539], [10.097, 3.88, 9.994], [0.819, 9.331, 6.876], [4.897, 6.753, 11.829], [2.749, 7.837, 8.391], [1.814, 3.294, 6.31], [8.167, 7.927, 9.614], [2.355, 0.937, 12.439], [7.019, 0.644, 15.278], [6.938, 5.786, 10.537], [9.309, 4.132, 15.942], [6.019, 4.172, 6.698], [0.948, 5.666, 8.649], [7.946, 9.459, 10.112], [6.494, 10.018, 9.668], [9.992, 1.498, 7.797], [6.233, 3.351, 15.449], [1.41, 1.772, 5.9], [4.289, 3.149, 9.97], [2.364, 9.515, 6.425], [7.235, 5.285, 6.553], [1.926, 9.332, 11.148], [5.207, 1.849, 9.642], [0.56, 7.646, 9.968], [10.013, 3.872, 11.627], [5.782, 5.411, 11.6], [4.112, 3.984, 8.616], [5.928, 7.349, 8.563], [10.37, 1.303, 6.216], [7.871, 7.28, 12.987], [0.772, 3.015, 12.165], [1.483, 3.366, 7.908], [8.214, 9.554, 11.695], [4.391, 10.409, 11.149], [6.387, 4.881, 13.018], [1.304, 8.462, 17.556], [8.346, 4.826, 5.437], [6.161, 9.885, 17.326], [3.866, 4.839, 22.735], [10.864, 10.088, 22.732], [9.152, 1.007, 20.806], [7.364, 7.366, 22.544], [2.197, 3.421, 20.669], [4.975, 5.632, 16.694], [3.93, 7.161, 20.407], [5.681, 6.198, 21.01], [0.439, 3.66, 18.781], [0.387, 6.312, 18.916], [10.865, 3.365, 24.12], [2.269, 0.558, 17.054], [9.113, 2.071, 24.492], [9.621, 5.564, 16.921], [2.115, 0.702, 23.014], [5.666, 0.899, 20.922], [5.614, 7.324, 24.5], [3.866, 3.363, 24.117], [3.218, 3.179, 18.36], [5.616, 0.7, 23.014], [2.034, 6.117, 20.931], [8.322, 3.614, 17.352], [8.751, 0.63, 17.005], [3.863, 2.112, 22.531], [7.807, 9.334, 16.172], [5.395, 8.379, 19.789], [2.119, 4.511, 24.551], [3.865, 10.085, 22.729], [9.115, 5.957, 23.032], [2.114, 2.071, 24.485], [5.496, 3.292, 20.127], [1.849, 10.086, 18.823], [9.115, 9.768, 24.548], [10.866, 4.841, 22.739], [7.218, 7.321, 20.342], [10.864, 8.62, 24.127], [0.55, 7.562, 20.502], [7.706, 9.339, 19.892], [5.615, 2.07, 24.486], [10.857, 2.116, 22.533], [9.143, 5.066, 18.908], [5.615, 4.51, 24.55], [2.125, 4.853, 19.173], [10.856, 7.368, 22.546], [9.112, 7.325, 24.506], [8.983, 8.804, 17.686], [7.364, 2.114, 22.532], [6.611, 7.768, 15.618], [9.114, 0.704, 23.017], [7.221, 2.46, 20.521], [5.617, 5.952, 23.028], [7.366, 3.363, 24.12], [9.172, 6.472, 20.823], [10.476, 9.313, 19.791], [3.968, 8.591, 16.572], [5.844, -0.292, 19.241], [3.865, 8.619, 24.124], [7.367, 4.839, 22.736], [2.116, 9.766, 24.545], [10.846, 2.294, 20.353], [5.614, 9.766, 24.546], [2.112, 7.324, 24.498], [9.117, 4.512, 24.552], [4.546, 3.67, 16.727], [3.802, 2.183, 20.244], [7.365, 8.618, 24.126], [3.908, 6.672, 14.215], [2.115, 5.954, 23.028], [7.366, 10.086, 22.732], [3.863, 7.364, 22.543], [2.394, 8.518, 20.091], [7.438, 1.294, 18.859], [10.764, 3.48, 15.906], [4.167, 0.157, 16.536], [3.128, 3.003, 15.72], [8.742, 9.151, 14.389], [7.345, 2.003, 16.726], [1.97, 0.899, 20.702], [6.328, 9.595, 13.375], [4.504, 0.539, 14.632], [1.614, 2.517, 16.883], [10.746, 1.024, 18.697], [8.749, 5.028, 14.589], [5.492, 1.929, 17.316], [0.714, 6.82, 16.886], [9.58, 6.621, 13.535], [8.539, 2.715, 15.149], [7.522, 6.161, 18.829], [7.348, 3.402, 13.717], [10.14, 5.376, 12.246], [8.86, 3.604, 20.31], [9.075, -0.136, 18.881], [3.796, 5.859, 19.033], [2.036, 5.597, 17.047], [3.907, 0.344, 19.009], [4.861, 7.204, 15.778], [6.412, 1.847, 13.117]]}, "run_times": ["melt and quench of 2 cells with the learned potential PET-MAD, 64 runs (170 atoms): 2,195 to 5,505 s each on 4 vCPUs (AMD EPYC, Intel Xeon).", "r²SCAN relaxation, 126 runs (170 atoms): 146 to 971 s each on 16 vCPUs (AMD EPYC, Intel Xeon).", "HSE06 single point, 4 runs (170 atoms): 446 to 531 s each on 16 vCPUs (AMD EPYC)."]}